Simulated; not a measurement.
{"material": "amorphous Zr₀.₈Dy₀.₂O₁.₉ on InGaAs₂", "family": "amorphous insulators on silicon, germanium and other cubic channels", "design": {"channel": "InGaAs2", "host": "Zr", "guest": "Dy", "share": 0.2, "nitrogen": 0}, "what": "one periodic stack of amorphous Zr₀.₈Dy₀.₂O₁.₉ and InGaAs₂(001), with two interfaces", "formula": "Dy10Ga24In24Zr40As40O107", "method": "A stack is periodic, with two abrupt interfaces on InGaAs₂(001), and has no native oxide, interlayer or hydrogen. No fixed charge is added. Both of the channel's faces end in Ga and In. The insulator has just enough extra anions to take the electrons of the faces' cut bonds. The channel is an unstrained, ordered cell of eight atoms, and not a random alloy. The insulator was melted and quenched between the faces by the learned potential PET-MAD, with every mass set to 25 u, under restraints that keep the channel whole, its back bonds free of anions, the anions apart and the film unpolarised. Then r²SCAN relaxed it for up to about eight steps at one k-point, with the channel's inner planes held, and lined up the two sides by the potentials at their atoms. The insulator's edges are medians over 3 cells of the glass alone, which PET-MAD quenched and r²SCAN relaxed. They are from PBE0 with 1/ε∞ of exact exchange, in one snapshot of PET-MAD's zero-point and 300 K vibrations. The channel's edges are HSE06's at r²SCAN's lattice, with the valence edge raised as spin–orbit coupling raises r²SCAN's. The code is our DFT code, but for the channel's lattice and spin–orbit shift and the glass's ε∞, which are VASP's. VASP is version 6.6.1, in our patched build r9 for the channel, and its unpatched build for the permittivity. Stacks and cells of the glass are tested by their structures, with limits of our own, and those that fail are left out of the means. A stack fails if no chain of bonds leads through its insulator, if it holds a molecule of N₂, or if it partly crystallised. A cell of the glass fails for either of the last two reasons, and also counts as partly crystallised if neighbouring cations' bond-order vectors q₆ overlap by over 0.5 on average. One with a bond between two anions is also run in r²SCAN on 2×2×2 k-points, and fails unless it has a gap of at least 0.5 eV there. Any that fail several tests are counted under only one. The method's own check against measurements was made without these tests.", "check_against_measurements": {"summary": "This method failed its check, against internal photoemission from one group on 12 channels and photoemission from seven groups on silicon. Between channels, a change in the insulator's conduction edge over the channel's valence edge was 0.68 eV off (root mean square), where 0.5 was allowed and predicting no change gives 0.70. A change of insulator was 0.69 eV off for electrons, against 0.64, and 0.87 for holes, against 0.92. Without silica, both were about twice as far off as predicting no change. Against internal photoemission, the conduction edges of insulators other than silica lay 0.5 eV too low on silicon, on average, and 0.5 eV too high on germanium. Barriers for holes were 0.7 eV too high on average, and Al₂O₃'s and HfO₂'s on silicon 0.9 to 2.3 eV too high. Nine of the alloy channels weren't compared, SiGe among them. The channel's gap, which the barrier for electrons subtracts, is unchecked, as are the density, the permittivity and the bonds.", "properties": {}}, "known_limit": "Where our DFT code holds a lanthanide's 4f shell in the core, it uses pslibrary's PAW files with an added f projector. That projector was set by agreement with VASP, so a repeat in VASP isn't wholly independent.", "caveats": ["The potential feels no long-range field, and it sets where the ions near the interface end up, and so the interface's dipole. Melting eight pairs again in r²SCAN moved their mean barriers by up to 0.7 eV, and the standard errors leave that out.", "A stack has a gap if r²SCAN gives it over 0.3 eV at its one k-point. The others are averaged in, and the mean is unsound if they are the majority.", "The learned potential treated Dy as Y. DFT has Dy with its 4f shell in the core, so the edges leave out any 4f levels.", "By our own rule, a cell is partly crystallised if its cations' strongest Bragg peak is over half a perfect crystal's. Glassy ones have 0.15 to 0.4 of it, and some lie between.", "The hybrid's gaps of these glasses can miss those of real films by about 2 eV either way. Silica's is 9.9 eV against a measured 8.9 (Afanas'ev and Stesmans, 2000)."], "this_stack": {"electron_barrier_ev": 2.273, "hole_barrier_ev": 2.423, "r2scan_gap_at_one_k_point_ev": 1.348}, "mean_of_all_stacks": {"electron_barrier_ev": 2.265, "hole_barrier_ev": 2.423, "percent_with_a_gap": 100.0}, "stacks_in_the_mean": "10 of 10", "partly_crystallised": false, "strongest_bragg_peak_of_the_cations": 0.315, "mean_atom_of_the_channel_faces": {"bonds_to_insulator_anions": 2.188, "bonds_to_insulator_cations": 0.188, "bonds_along_the_face": 0.0, "share_with_under_four_bonds": 0.062}, "largest_force_left_ev_angstrom": 0.061, "quench_ps": 13.8, "structure_from_learned_potential": {"lattice_angstrom": [[11.782, 0.0, 0.0], [0.0, 11.782, 0.0], [0.0, 0.0, 32.403]], "sites_fractional": [["Ga", 0.0099, 0.9904, 0.4559], ["In", 0.2123, 0.2349, 0.4679], ["Ga", 0.0213, 0.5086, 0.4534], ["In", 0.216, 0.7339, 0.4627], ["Ga", 0.4913, 0.0287, 0.4504], ["In", 0.7169, 0.2177, 0.4426], ["Ga", 0.5295, 0.5243, 0.4482], ["In", 0.7791, 0.7928, 0.4585], ["As", 0.1219, 0.3699, 0.4109], ["As", 0.37, 0.1481, 0.4085], ["As", 0.1183, 0.8677, 0.4078], ["As", 0.3811, 0.6358, 0.4153], ["As", 0.6123, 0.3784, 0.4046], ["As", 0.891, 0.1181, 0.4096], ["As", 0.6165, 0.8847, 0.4126], ["As", 0.8894, 0.6353, 0.4137], ["Ga", 0.0007, 0.25, 0.3642], ["In", 0.2547, 0.0036, 0.3647], ["Ga", 0.9995, 0.7497, 0.3631], ["In", 0.2552, 0.5004, 0.3655], ["Ga", 0.4923, 0.2496, 0.3616], ["In", 0.751, 0.9984, 0.3633], ["Ga", 0.504, 0.7567, 0.3656], ["In", 0.7586, 0.5082, 0.3643], ["As", 0.1151, 0.125, 0.3181], ["As", 0.385, 0.375, 0.3181], ["As", 0.1151, 0.625, 0.3181], ["As", 0.385, 0.875, 0.3181], ["As", 0.6151, 0.125, 0.3181], ["As", 0.885, 0.375, 0.3181], ["As", 0.6151, 0.625, 0.3181], ["As", 0.885, 0.875, 0.3181], ["Ga", 0.0, 0.0, 0.2727], ["In", 0.25, 0.25, 0.2727], ["Ga", 0.0, 0.5, 0.2727], ["In", 0.25, 0.75, 0.2727], ["Ga", 0.5, 0.0, 0.2727], ["In", 0.75, 0.25, 0.2727], ["Ga", 0.5, 0.5, 0.2727], ["In", 0.75, 0.75, 0.2727], ["As", 0.1151, 0.375, 0.2272], ["As", 0.385, 0.125, 0.2272], ["As", 0.1151, 0.875, 0.2272], ["As", 0.385, 0.625, 0.2272], ["As", 0.6151, 0.375, 0.2272], ["As", 0.885, 0.125, 0.2272], ["As", 0.6151, 0.875, 0.2272], ["As", 0.885, 0.625, 0.2272], ["Ga", 0.0, 0.25, 0.1818], ["In", 0.25, 0.0, 0.1818], ["Ga", 0.0, 0.75, 0.1818], ["In", 0.25, 0.5, 0.1818], ["Ga", 0.5, 0.25, 0.1818], ["In", 0.75, 0.0, 0.1818], ["Ga", 0.5, 0.75, 0.1818], ["In", 0.75, 0.5, 0.1818], ["As", 0.1151, 0.125, 0.1363], ["As", 0.385, 0.375, 0.1363], ["As", 0.1151, 0.625, 0.1363], ["As", 0.385, 0.875, 0.1363], ["As", 0.6151, 0.125, 0.1363], ["As", 0.885, 0.375, 0.1363], ["As", 0.6151, 0.625, 0.1363], ["As", 0.885, 0.875, 0.1363], ["Ga", 0.0001, 0.0014, 0.0943], ["In", 0.2489, 0.2548, 0.0887], ["Ga", 0.9997, 0.5007, 0.0897], ["In", 0.2496, 0.7494, 0.0905], ["Ga", 0.5014, 0.9978, 0.0907], ["In", 0.7484, 0.2548, 0.0899], ["Ga", 0.499, 0.501, 0.0891], ["In", 0.7533, 0.7429, 0.0884], ["As", 0.1407, 0.4083, 0.0426], ["As", 0.3816, 0.1175, 0.0437], ["As", 0.1008, 0.8707, 0.0505], ["As", 0.3872, 0.6313, 0.043], ["As", 0.616, 0.3807, 0.0413], ["As", 0.9043, 0.1387, 0.0502], ["As", 0.617, 0.8748, 0.0425], ["As", 0.8721, 0.6029, 0.0414], ["Ga", 0.0118, 0.2913, 0.0071], ["In", 0.2401, 0.9816, 0.0027], ["Ga", 0.9975, 0.7296, 0.004], ["In", 0.2605, 0.5476, 0.983], ["Ga", 0.5322, 0.2172, 0.0051], ["In", 0.7763, 0.0015, 0.0085], ["Ga", 0.4682, 0.7777, 0.9969], ["In", 0.7464, 0.4762, 0.9814], ["O", 0.0871, 0.6486, 0.5815], ["O", 0.344, 0.4072, 0.6729], ["O", 0.3149, 0.6485, 0.9274], ["Zr", 0.4746, 0.3759, 0.9198], ["O", 0.5916, 0.8549, 0.6825], ["O", 0.2499, 0.9456, 0.8107], ["O", 0.0763, 0.5293, 0.6535], ["O", 0.325, 0.4694, 0.8317], ["Zr", 0.6832, 0.1442, 0.5336], ["O", 0.3917, 0.6725, 0.8267], ["O", 0.5661, 0.549, 0.5872], ["O", 0.7525, 0.6015, 0.9322], ["O", 0.1092, 0.0698, 0.7612], ["O", 0.1931, 0.7332, 0.7851], ["Zr", 0.5633, 0.2286, 0.8111], ["O", 0.3016, 0.5279, 0.5752], ["Dy", 0.9538, 0.3783, 0.6629], ["Zr", 0.8962, 0.1112, 0.6099], ["O", 0.5085, 0.5322, 0.8896], ["Dy", 0.8669, 0.2139, 0.9415], ["O", 0.8042, 0.2234, 0.6494], ["O", 0.2756, 0.6502, 0.6707], ["Zr", 0.7158, 0.7658, 0.9302], ["Zr", 0.6724, 0.5677, 0.6492], ["Zr", 0.9137, 0.6085, 0.5987], ["O", 0.9071, 0.9911, 0.6564], ["O", 0.2794, 0.0914, 0.9158], ["O", 0.0291, 0.0415, 0.8838], ["Zr", 0.0643, 0.8197, 0.5626], ["O", 0.0705, 0.792, 0.8941], ["O", 0.5619, 0.1456, 0.5779], ["O", 0.2431, 0.3, 0.6035], ["O", 0.5977, 0.5676, 0.4942], ["O", 0.8679, 0.0314, 0.9534], ["Zr", 0.1382, 0.1736, 0.9035], ["Zr", 0.026, 0.7548, 0.7552], ["O", 0.0919, 0.5736, 0.8519], ["Zr", 0.2129, 0.5086, 0.7003], ["O", 0.8068, 0.5302, 0.5509], ["O", 0.3579, 0.9711, 0.5686], ["Zr", 0.2084, 0.5669, 0.8055], ["O", 0.4561, 0.3525, 0.7852], ["Zr", 0.6189, 0.9155, 0.8515], ["O", 0.1209, 0.9287, 0.9554], ["O", 0.6534, 0.9375, 0.9183], ["O", 0.3688, 0.1122, 0.6378], ["O", 0.6159, 0.7505, 0.8755], ["O", 0.7092, 0.7796, 0.5201], ["O", 0.7396, 0.1641, 0.8957], ["O", 0.7603, 0.0364, 0.5822], ["O", 0.7575, 0.2745, 0.5], ["Zr", 0.2678, 0.9735, 0.6218], ["O", 0.1819, 0.0869, 0.5751], ["O", 0.6934, 0.3201, 0.8365], ["O", 0.8282, 0.4924, 0.6349], ["Zr", 0.3467, 0.0143, 0.8636], ["O", 0.6504, 0.3905, 0.9312], ["O", 0.1031, 0.4277, 0.7921], ["O", 0.4486, 0.2909, 0.8652], ["O", 0.18, 0.8355, 0.5163], ["Zr", 0.9646, 0.9092, 0.9256], ["O", 0.4444, 0.7096, 0.7477], ["O", 0.3481, 0.419, 0.9537], ["O", 0.7585, 0.0177, 0.5029], ["Zr", 0.3028, 0.3023, 0.8283], ["Zr", 0.4483, 0.6895, 0.8908], ["O", 0.5429, 0.7343, 0.9494], ["O", 0.9428, 0.1668, 0.7214], ["O", 0.9079, 0.6529, 0.7803], ["Zr", 0.4779, 0.5373, 0.7861], ["Zr", 0.2724, 0.9952, 0.5157], ["O", 0.6348, 0.2498, 0.7543], ["O", 0.3844, 0.9444, 0.7421], ["O", 0.5692, 0.5001, 0.7358], ["Dy", 0.238, 0.2339, 0.6654], ["O", 0.1517, 0.8417, 0.6165], ["Zr", 0.8031, 0.9738, 0.7765], ["Zr", 0.6258, 0.2678, 0.6201], ["O", 0.9402, 0.4244, 0.4886], ["O", 0.7307, 0.0449, 0.7285], ["O", 0.5819, 0.1341, 0.4784], ["Zr", 0.2949, 0.0837, 0.7639], ["Zr", 0.1094, 0.2398, 0.5714], ["Dy", 0.7565, 0.5358, 0.7543], ["O", 0.0061, 0.8539, 0.8099], ["O", 0.0934, 0.8436, 0.7029], ["O", 0.6887, 0.0875, 0.8179], ["O", 0.4025, 0.1358, 0.809], ["O", 0.0573, 0.2152, 0.9578], ["O", 0.6627, 0.1317, 0.9856], ["Zr", 0.7619, 0.2096, 0.7112], ["Zr", 0.3555, 0.8112, 0.7881], ["Zr", 0.6091, 0.1016, 0.9252], ["O", 0.8415, 0.8189, 0.8893], ["Zr", 0.0759, 0.0035, 0.8228], ["O", 0.2031, 0.1257, 0.8433], ["O", 0.3357, 0.8474, 0.9786], ["Dy", 0.4848, 0.0294, 0.687], ["Zr", 0.4512, 0.7526, 0.6874], ["Zr", 0.0249, 0.0071, 0.7006], ["Zr", 0.8227, 0.2045, 0.8401], ["Zr", 0.6688, 0.6236, 0.5466], ["O", 0.9417, 0.2072, 0.5556], ["Dy", 0.7859, 0.8225, 0.675], ["O", 0.2239, 0.2504, 0.774], ["O", 0.9373, 0.2729, 0.8823], ["O", 0.1639, 0.3257, 0.8718], ["O", 0.1253, 0.6762, 0.9743], ["O", 0.7363, 0.6896, 0.6091], ["Zr", 0.1526, 0.5065, 0.548], ["Zr", 0.0561, 0.2669, 0.7588], ["Zr", 0.4189, 0.4875, 0.6169], ["O", 0.9695, 0.9637, 0.5716], ["Zr", 0.1092, 0.7089, 0.6593], ["O", 0.0086, 0.4336, 0.5751], ["Zr", 0.8217, 0.9087, 0.5424], ["O", 0.6019, 0.4079, 0.6575], ["O", 0.3311, 0.853, 0.8895], ["O", 0.0329, 0.2248, 0.6302], ["O", 0.3719, 0.8855, 0.6593], ["O", 0.3745, 0.1705, 0.7173], ["Zr", 0.8662, 0.3649, 0.5373], ["O", 0.1261, 0.0721, 0.4816], ["O", 0.1306, 0.5862, 0.4895], ["O", 0.8298, 0.3774, 0.7198], ["O", 0.7176, 0.8602, 0.8059], ["O", 0.9391, 0.7271, 0.6459], ["O", 0.1627, 0.0569, 0.6707], ["O", 0.4902, 0.217, 0.9492], ["O", 0.9258, 0.8837, 0.4864], ["O", 0.8807, 0.3561, 0.9827], ["O", 0.3032, 0.5226, 0.7525], ["O", 0.7384, 0.6502, 0.6991], ["O", 0.1118, 0.3463, 0.7062], ["Dy", 0.6946, 0.4977, 0.8736], ["O", 0.9331, 0.3026, 0.8031], ["O", 0.9151, 0.0741, 0.8097], ["O", 0.4676, 0.896, 0.8266], ["Dy", 0.9468, 0.698, 0.8507], ["O", 0.4995, 0.619, 0.6556], ["O", 0.5964, 0.1848, 0.6761], ["Dy", 0.3825, 0.187, 0.5741], ["O", 0.8859, 0.8046, 0.9701], ["O", 0.3853, 0.9394, 0.4766], ["Zr", 0.0131, 0.4143, 0.8475], ["O", 0.8955, 0.8786, 0.733], ["O", 0.0911, 0.6267, 0.7219], ["O", 0.8759, 0.5151, 0.8564], ["O", 0.737, 0.2853, 0.575], ["Dy", 0.4988, 0.3359, 0.7142], ["O", 0.474, 0.3377, 0.5977], ["O", 0.6347, 0.5521, 0.8101], ["O", 0.5124, 0.0602, 0.8755], ["O", 0.3248, 0.161, 0.5105], ["O", 0.9099, 0.75, 0.5573], ["Zr", 0.2106, 0.7893, 0.9309], ["O", 0.1667, 0.3436, 0.5224]]}, "structure_after_r2scan": {"lattice_angstrom": [[11.782, 0.0, 0.0], [0.0, 11.782, 0.0], [0.0, 0.0, 32.403]], "sites_fractional": [["Ga", 0.0035, 0.9871, 0.4558], ["In", 0.2021, 0.2295, 0.4681], ["Ga", 0.0169, 0.506, 0.4547], ["In", 0.2051, 0.7247, 0.4634], ["Ga", 0.4924, 0.0284, 0.4513], ["In", 0.7133, 0.2186, 0.4425], ["Ga", 0.5219, 0.5209, 0.4474], ["In", 0.7733, 0.7922, 0.4585], ["As", 0.1172, 0.3687, 0.4109], ["As", 0.3684, 0.1487, 0.4103], ["As", 0.1166, 0.8655, 0.4086], ["As", 0.3765, 0.637, 0.4154], ["As", 0.6095, 0.3777, 0.4042], ["As", 0.8873, 0.1177, 0.4097], ["As", 0.6121, 0.8826, 0.4127], ["As", 0.8886, 0.6367, 0.4144], ["Ga", 0.9982, 0.2485, 0.364], ["In", 0.254, 0.0026, 0.3657], ["Ga", 0.9984, 0.7492, 0.3632], ["In", 0.2533, 0.499, 0.3659], ["Ga", 0.4905, 0.2482, 0.3617], ["In", 0.7492, 0.9965, 0.3635], ["Ga", 0.5019, 0.7551, 0.3652], ["In", 0.7589, 0.5082, 0.365], ["As", 0.1151, 0.125, 0.3181], ["As", 0.385, 0.375, 0.3181], ["As", 0.1151, 0.625, 0.3181], ["As", 0.385, 0.875, 0.3181], ["As", 0.6151, 0.125, 0.3181], ["As", 0.885, 0.375, 0.3181], ["As", 0.6151, 0.625, 0.3181], ["As", 0.885, 0.875, 0.3181], ["Ga", 0.0, 0.0, 0.2727], ["In", 0.25, 0.25, 0.2727], ["Ga", 0.0, 0.5, 0.2727], ["In", 0.25, 0.75, 0.2727], ["Ga", 0.5, 0.0, 0.2727], ["In", 0.75, 0.25, 0.2727], ["Ga", 0.5, 0.5, 0.2727], ["In", 0.75, 0.75, 0.2727], ["As", 0.1151, 0.375, 0.2272], ["As", 0.385, 0.125, 0.2272], ["As", 0.1151, 0.875, 0.2272], ["As", 0.385, 0.625, 0.2272], ["As", 0.6151, 0.375, 0.2272], ["As", 0.885, 0.125, 0.2272], ["As", 0.6151, 0.875, 0.2272], ["As", 0.885, 0.625, 0.2272], ["Ga", 0.0, 0.25, 0.1818], ["In", 0.25, 0.0, 0.1818], ["Ga", 0.0, 0.75, 0.1818], ["In", 0.25, 0.5, 0.1818], ["Ga", 0.5, 0.25, 0.1818], ["In", 0.75, 0.0, 0.1818], ["Ga", 0.5, 0.75, 0.1818], ["In", 0.75, 0.5, 0.1818], ["As", 0.1151, 0.125, 0.1363], ["As", 0.385, 0.375, 0.1363], ["As", 0.1151, 0.625, 0.1363], ["As", 0.385, 0.875, 0.1363], ["As", 0.6151, 0.125, 0.1363], ["As", 0.885, 0.375, 0.1363], ["As", 0.6151, 0.625, 0.1363], ["As", 0.885, 0.875, 0.1363], ["Ga", 0.0054, 0.9968, 0.0931], ["In", 0.2543, 0.2484, 0.0881], ["Ga", 0.0009, 0.4987, 0.0898], ["In", 0.2459, 0.7536, 0.0892], ["Ga", 0.502, 0.9946, 0.09], ["In", 0.7491, 0.2537, 0.09], ["Ga", 0.499, 0.5001, 0.0891], ["In", 0.7536, 0.7411, 0.0883], ["As", 0.1398, 0.3997, 0.0432], ["As", 0.3822, 0.1083, 0.0421], ["As", 0.1086, 0.879, 0.0448], ["As", 0.3834, 0.6264, 0.0443], ["As", 0.6144, 0.3764, 0.041], ["As", 0.9031, 0.1343, 0.0509], ["As", 0.6146, 0.8685, 0.0415], ["As", 0.8707, 0.5975, 0.0422], ["Ga", 0.0098, 0.2811, 0.0077], ["In", 0.2472, 0.9893, 0.9884], ["Ga", 0.9972, 0.7251, 0.0054], ["In", 0.2608, 0.5299, 0.9854], ["Ga", 0.5371, 0.2074, 0.006], ["In", 0.7786, 0.9922, 0.0097], ["Ga", 0.4628, 0.7665, 0.996], ["In", 0.7471, 0.464, 0.9817], ["O", 0.0854, 0.6385, 0.5855], ["O", 0.3428, 0.3876, 0.6727], ["O", 0.312, 0.6281, 0.9295], ["Zr", 0.4764, 0.3554, 0.9217], ["O", 0.593, 0.837, 0.6846], ["O", 0.2492, 0.9273, 0.8109], ["O", 0.0853, 0.5068, 0.6543], ["O", 0.321, 0.445, 0.8335], ["Zr", 0.6882, 0.1335, 0.5332], ["O", 0.3878, 0.6499, 0.828], ["O", 0.5633, 0.5356, 0.5878], ["O", 0.7508, 0.5818, 0.9313], ["O", 0.1089, 0.0486, 0.7622], ["O", 0.1933, 0.7103, 0.7855], ["Zr", 0.565, 0.2128, 0.8105], ["O", 0.2965, 0.508, 0.5777], ["Dy", 0.957, 0.3624, 0.6607], ["Zr", 0.9078, 0.0932, 0.6107], ["O", 0.5067, 0.5105, 0.8904], ["Dy", 0.8564, 0.2004, 0.9443], ["O", 0.8095, 0.209, 0.6484], ["O", 0.2757, 0.6343, 0.6735], ["Zr", 0.7157, 0.7468, 0.9325], ["Zr", 0.6721, 0.5552, 0.6491], ["Zr", 0.9071, 0.5972, 0.5972], ["O", 0.9089, 0.976, 0.6583], ["O", 0.2639, 0.0632, 0.9239], ["O", 0.0224, 0.0214, 0.8829], ["Zr", 0.0654, 0.8087, 0.5658], ["O", 0.0613, 0.7655, 0.8948], ["O", 0.5727, 0.1333, 0.5795], ["O", 0.2457, 0.2694, 0.6011], ["O", 0.5866, 0.5597, 0.4943], ["O", 0.8713, 0.0164, 0.9546], ["Zr", 0.1264, 0.154, 0.9049], ["Zr", 0.025, 0.7336, 0.756], ["O", 0.089, 0.5516, 0.8526], ["Zr", 0.2148, 0.4892, 0.7013], ["O", 0.7989, 0.5191, 0.5501], ["O", 0.3603, 0.9653, 0.5693], ["Zr", 0.2075, 0.545, 0.8071], ["O", 0.4562, 0.3334, 0.7856], ["Zr", 0.6159, 0.8919, 0.8537], ["O", 0.1096, 0.9031, 0.9541], ["O", 0.6542, 0.9171, 0.9218], ["O", 0.3693, 0.0955, 0.6392], ["O", 0.6089, 0.732, 0.8769], ["O", 0.7096, 0.7668, 0.52], ["O", 0.7378, 0.1384, 0.8963], ["O", 0.7682, 0.0308, 0.5807], ["O", 0.7718, 0.2549, 0.4995], ["Zr", 0.2696, 0.9554, 0.6235], ["O", 0.1637, 0.0425, 0.5767], ["O", 0.6954, 0.2988, 0.8377], ["O", 0.8279, 0.4812, 0.636], ["Zr", 0.3433, 0.9881, 0.8658], ["O", 0.6525, 0.3676, 0.9319], ["O", 0.0972, 0.4092, 0.792], ["O", 0.4496, 0.2688, 0.8669], ["O", 0.1774, 0.8252, 0.5179], ["Zr", 0.9568, 0.8907, 0.9243], ["O", 0.4447, 0.6893, 0.7497], ["O", 0.3561, 0.4032, 0.9575], ["O", 0.7432, 0.9974, 0.5024], ["Zr", 0.3038, 0.2778, 0.8308], ["Zr", 0.4452, 0.666, 0.8924], ["O", 0.5411, 0.7133, 0.9507], ["O", 0.9404, 0.1458, 0.7233], ["O", 0.9039, 0.6349, 0.7809], ["Zr", 0.4766, 0.5184, 0.7863], ["Zr", 0.2631, 0.9844, 0.5184], ["O", 0.6382, 0.2356, 0.7541], ["O", 0.3856, 0.9229, 0.7426], ["O", 0.568, 0.4821, 0.7363], ["Dy", 0.2335, 0.2157, 0.6642], ["O", 0.155, 0.8235, 0.6195], ["Zr", 0.7924, 0.9576, 0.7761], ["Zr", 0.6335, 0.2578, 0.6204], ["O", 0.9317, 0.4213, 0.4879], ["O", 0.7231, 0.0276, 0.7272], ["O", 0.5788, 0.1362, 0.48], ["Zr", 0.2978, 0.0636, 0.7642], ["Zr", 0.1222, 0.2063, 0.566], ["Dy", 0.7549, 0.5168, 0.7542], ["O", 0.0112, 0.8302, 0.8115], ["O", 0.0905, 0.8228, 0.7043], ["O", 0.6844, 0.0711, 0.8174], ["O", 0.4044, 0.1153, 0.8098], ["O", 0.0532, 0.1993, 0.9594], ["O", 0.6718, 0.1274, 0.9851], ["Zr", 0.7649, 0.1937, 0.7107], ["Zr", 0.3534, 0.7899, 0.7896], ["Zr", 0.6073, 0.0803, 0.927], ["O", 0.8327, 0.7996, 0.8883], ["Zr", 0.0748, 0.9814, 0.8227], ["O", 0.2075, 0.1018, 0.8485], ["O", 0.3334, 0.8372, 0.976], ["Dy", 0.4897, 0.0126, 0.6881], ["Zr", 0.4514, 0.7364, 0.6894], ["Zr", 0.0264, 0.9867, 0.703], ["Zr", 0.8222, 0.1796, 0.8416], ["Zr", 0.6623, 0.6123, 0.5463], ["O", 0.9488, 0.1972, 0.5567], ["Dy", 0.7872, 0.8066, 0.6772], ["O", 0.2212, 0.2279, 0.7771], ["O", 0.9348, 0.2517, 0.8847], ["O", 0.1601, 0.3026, 0.8725], ["O", 0.1216, 0.6599, 0.9766], ["O", 0.7338, 0.677, 0.6085], ["Zr", 0.1467, 0.4955, 0.5503], ["Zr", 0.0558, 0.2499, 0.7594], ["Zr", 0.4204, 0.4722, 0.6179], ["O", 0.9648, 0.9464, 0.5743], ["Zr", 0.1077, 0.6869, 0.6596], ["O", 0.9971, 0.4356, 0.577], ["Zr", 0.8201, 0.8959, 0.5422], ["O", 0.602, 0.396, 0.658], ["O", 0.3203, 0.8297, 0.8891], ["O", 0.0425, 0.2077, 0.6289], ["O", 0.3782, 0.8699, 0.6593], ["O", 0.3773, 0.1517, 0.7187], ["Zr", 0.8703, 0.3547, 0.538], ["O", 0.1165, 0.0681, 0.4834], ["O", 0.1267, 0.579, 0.4919], ["O", 0.8339, 0.3594, 0.7191], ["O", 0.7093, 0.8427, 0.806], ["O", 0.937, 0.7092, 0.6471], ["O", 0.165, 0.0366, 0.6728], ["O", 0.4885, 0.1962, 0.9507], ["O", 0.9214, 0.8799, 0.4863], ["O", 0.8837, 0.3498, 0.982], ["O", 0.3026, 0.5013, 0.7542], ["O", 0.7375, 0.6337, 0.6999], ["O", 0.1126, 0.3255, 0.7063], ["Dy", 0.6937, 0.4739, 0.8736], ["O", 0.9348, 0.2762, 0.8051], ["O", 0.9097, 0.0476, 0.81], ["O", 0.4633, 0.8755, 0.8285], ["Dy", 0.9417, 0.6757, 0.851], ["O", 0.4983, 0.6038, 0.6572], ["O", 0.5983, 0.1729, 0.676], ["Dy", 0.3946, 0.1671, 0.5766], ["O", 0.8759, 0.7868, 0.9694], ["O", 0.3825, 0.95, 0.4792], ["Zr", 0.0106, 0.3923, 0.8482], ["O", 0.8926, 0.8612, 0.7347], ["O", 0.0881, 0.6052, 0.7224], ["O", 0.8735, 0.4931, 0.8563], ["O", 0.7372, 0.2837, 0.5736], ["Dy", 0.4989, 0.3173, 0.7138], ["O", 0.4766, 0.3225, 0.5991], ["O", 0.6342, 0.5301, 0.8106], ["O", 0.5057, 0.0319, 0.8799], ["O", 0.2873, 0.161, 0.5208], ["O", 0.9124, 0.7386, 0.5561], ["Zr", 0.2006, 0.7648, 0.9316], ["O", 0.1483, 0.3377, 0.5225]]}, "definitions": "The barrier for holes is the channel's valence edge less the insulator's, and that for electrons is the insulator's conduction edge less the channel's. By our own rule, the glass's valence edge passes over one filled level for every 20 anions, which in oxides usually puts it 0.2 to 0.7 eV under the highest, and with nitrogen can put it further. Its conduction edge passes over up to as many empty levels that are spread over fewer than ten atoms.", "run_times": ["r²SCAN and HSE06 on the channel's crystal in our DFT code (8 atoms): 279 s on 16 vCPUs (AMD EPYC).", "melt, quench and vibrations of the glass with PET-MAD, 6 runs (87 atoms): 857 to 2,019 s each on 4 vCPUs (AMD EPYC, Intel Xeon).", "r²SCAN relaxation of the glass in our DFT code, 6 runs (87 atoms): 115 to 360 s each on 16 vCPUs (AMD EPYC, Intel Xeon).", "levels of the glass in our DFT code, once with HSE06 and twice with dielectric-dependent PBE0, 6 runs (87 atoms): 137 to 393 s each on 16 vCPUs (AMD EPYC, Intel Xeon).", "melt and quench of the insulator on the channel with PET-MAD, 10 runs (245 atoms): 745 to 2,674 s each on 16 vCPUs (AMD EPYC, Intel Xeon).", "r²SCAN relaxation of the stack in our DFT code, 10 runs (245 atoms): 249 to 800 s each on 16 vCPUs (AMD EPYC, Intel Xeon)."]}